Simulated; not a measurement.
{"formula": "LaCuSe2", "space_group": "P2_1/c", "property": "point defect", "of": {"defect": "Mg on La's site"}, "method": {"name": "r²SCAN supercell at one k-point, searched from several starting structures in PBEsol, corrected for its size, and set against HSE06's band edges", "program": "VASP 6.6.1, with our DFT code for the band edges and the permittivity, and pydefect 0.10.1 for the correction", "known_error": "Twenty-four acceptors' levels were 0.26 eV from measured ones on average, and mostly too deep; formation energies were 0.5 eV off for Schottky and Frenkel pairs, nearly all in halides, and a like calculation of neutral oxygen vacancies was 0.8 eV off."}, "notes": ["Charges from +1 to −1 were calculated, in a supercell of 48 atoms whose images lie 10.2 Å apart. There, at one mean-value k-point, away from Γ, VASP relaxed ten defect structures with PBEsol, and then, with r²SCAN, the best at each charge that the defect held. A relaxation stops, often at its first step in the second functional, once it is predicted to gain under 4 meV more in the first or 8 meV in the second, and that gain is counted. One that runs out of steps may have up to 50 meV left. The size correction (after Kumagai and Oba) uses a static permittivity of 17 to 21 by axis.", "The remaining notes are on the crystal's structure and ground state.", "r²SCAN puts Cu's and Ag's filled d levels too high, so such a compound's gap is typically 0.6 to 1.1 eV too narrow, and can close."], "caution": "Some of these results are doubtful; see the notes after them.", "structure": {"cell": {"a": 6.853, "b": 7.596, "c": 7.24, "beta": 97.26}, "sites": [["La", "4e", 0.191, 0.0503, 0.2999], ["Cu", "4e", 0.4314, 0.6571, 0.452], ["Se", "4e", 0.0901, 0.7249, 0.4985], ["Se", "4e", 0.4088, 0.1144, 0.7229]], "relaxed_in": "r²SCAN", "starting_structure": "a measured one from the Crystallography Open Database"}, "values": {"host_band_gap_eV": 1.72, "stable_charges": [1, -1], "further_charges_may_be_stable": true, "transition_levels": [{"charges": "+1/-1", "above_valence_band_eV": 0.06, "below_conduction_band_eV": 1.66}], "formation_energy_with_fermi_level_at_valence_band_top_eV": {"+1": 1.44, "-1": 1.57}, "formation_energy_with_fermi_level_in_mid_gap_eV": 0.71, "growth_for_these_energies": {"favours_the_defect": "most", "chemical_potentials_from_elements_at_0_K_eV": {"Mg": -2.62, "La": -5.42}, "in_equilibrium_with": ["solid Cu₃Se₂ from the Materials Project", "solid La₁₀Se₁₉ from the Materials Project", "solid MgSe from the Materials Project"]}}, "ground_state": {"method": "r²SCAN", "program": "our DFT code", "energy_above_hull_meV_per_atom": 0, "magnetic_order": "none"}, "notes_on_the_results": {"notes": ["Aligned by the mean electrostatic potential, HSE06's valence-band top lies 0.42 eV below r²SCAN's, and its conduction-band bottom 0.09 eV above r²SCAN's, whose gap is 1.21 eV with the supercell's settings. Unless it is said below, a deep level stays put while those edges move, so its depth changes by that edge's shift.", "The level (+1/−1) takes more than one electron at once, but there the charge 0 lies 0.05 eV higher by a hydrogen-like estimate, so near that a negative U isn't shown.", "At a charge of −1, it has 6 Se at 2.72 to 3.15 Å and 3 Cu at 3.35 to 3.54 Å, where La had 7 Se at 2.98 to 3.27 Å and 3 Cu at 3.45 to 3.55 Å (of which 1 Se is now 3.66 Å away), and lies 0.3 Å off the site. At a charge of +1, it has 5 Se at 2.59 to 3.33 Å and 1 Cu at 3.57 Å, where La had 7 Se at 2.98 to 3.27 Å and 3 Cu at 3.45 to 3.55 Å (of which 2 Cu are now 4.04 to 4.09 Å away and 2 Se are now 3.42 to 3.84 Å away), and lies 0.7 Å off the site, and one Se atom has moved 1.1 Å towards the defect's site, and two Se have formed a bond of 2.52 Å.", "Much of the conduction-band bottom lies on La, whose 4f levels r²SCAN misplaces, so the defect's levels are less sure than usual.", "With the Fermi level less than 0.16 eV below the conduction-band bottom its energy is below zero, so it would form until it had pushed the Fermi level back.", "The level (+1/−1) lies inside r²SCAN's own valence band, and would leave the gap if it moved with that edge to HSE06's. The level (+1/−1) lies so near the valence-band top that the charge +1 may not be stable. This Mg has no valence electron left to give once the defect's charge is −1, so at +1 the further holes are on the host's atoms. Only the nearest neighbours are listed, so longer bonds may be left out."]}, "run_times": {"this_property": ["Our DFT code, r²SCAN single point (16 atoms, 36 k-points): 19 s on 4 vCPUs (AMD EPYC).", "Our DFT code, HSE06 single point with band energies (16 atoms, 40 k-points, bands at 1 k-point): 4.7 min on 16 vCPUs (AMD EPYC).", "Our DFT code, r²SCAN single point with band energies (16 atoms, 60 k-points, bands at 4 k-points): 26 s on 4 vCPUs (AMD EPYC).", "Our DFT code, r²SCAN DFPT Γ-point phonons, permittivity and Born charges with their ground state (16 atoms, 60 k-points, further k-points of its own for the field's response): 4.2 min on 16 vCPUs (AMD EPYC).", "pydefect, finite-size charge corrections, 9 runs: 2 to 3 s each on 4 vCPUs, summing to 22 s.", "Its runs, timed or not, include those on the perfect crystal, and any on an element, but not those behind its hull of competing phases."]}}